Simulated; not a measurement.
{"formula": "NiSi", "space_group": "Pnma", "property": "dilute substitutional solute", "of": {"solute": "S"}, "method": {"name": "r²SCAN supercell, relaxed in a fixed cell and corrected for its strain", "program": "dft", "known_error": "In pure non-magnetic metals, plain r²SCAN missed 22 measured heats of solution by 0.13 eV on average and up to 0.5, 32 changes of volume by 0.6 Å³ and up to 3.8, with transition metals' the worst, and 18 bindings with a vacancy by 0.07 eV and up to 0.2, and all three heats at saturation were 0.3 to 0.7 eV too high; no compound was checked."}, "notes": ["One atom of S took the place of one of Si or Ni in a supercell of 64 atoms that repeats every 10.1 Å, and the atoms were relaxed in the fixed cell. Each of two unlike sites was calculated.", "No site between the atoms was calculated. Each relaxation kept its starting symmetry, so a lower form with less would have been missed. Zero-point motion and the entropy of vibrations are left out."], "caution": "The crystal's structure or ground state is in some doubt; see the notes after the results.", "structure": {"cell": {"a": 5.104, "b": 3.354, "c": 5.558}, "sites": [["Ni", "4c", 0.0078, 0.25, 0.1888], ["Si", "4c", 0.1787, 0.25, 0.5841]], "relaxed_in": "r²SCAN", "starting_structure": "a measured one from the Crystallography Open Database"}, "values": {"replaces": "Si", "heat_of_solution_from_its_element_eV": 0.71, "chemical_potential_of_the_replaced_atom_for_that_heat_from_its_element_eV": -0.31, "heat_of_solution_at_saturation_eV": 1.69, "change_of_volume_Å3_per_solute_atom": 2.0}, "ground_state": {"method": "r²SCAN", "program": "dft", "energy_above_hull_meV_per_atom": 0, "magnetic_order": "none"}, "notes_on_the_results": {"notes": ["Its heat of solution on Si is 0.71 eV, counted from orthorhombic S₈ (space group Fddd). That is for the growth of the host that favours the solute most, with a chemical potential, counted from the element at 0 K, of −0.31 eV for Si, in equilibrium with solid Ni₂Si from the Materials Project. It would be 2.63 eV on Ni, in the growth that favours each. At saturation the heat on Si is 1.69 eV, with chemical potentials, counted from the elements at 0 K, of −0.98 eV for S and −0.31 eV for Si, in equilibrium with solid SiS₂ from the Materials Project and solid Ni₂Si from the Materials Project. The higher that is, the less dissolves.", "Relaxing moves the nearest atoms: 6 Ni by 0.02 Å inwards on average; 2 Si by 0.08 Å outwards on average. By the cell's stress and the host's bulk modulus, each atom of S would swell the crystal by 2.0 Å³, or 17% of a mean atom's volume. No moment was put on the solute.", "The remaining notes are on the crystal's structure and ground state.", "Learned potentials relaxed some other structures of this formula and put them higher, and DFT didn't calculate them, so one may still be lower."]}, "run_times": {"this_property": ["Choice of a supercell: 2 s on 16 vCPUs (Intel Xeon).", "r²SCAN single point, 6 runs: from 8 s (8 atoms, 1,536 k-points) to 4.0 min (64 atoms, 192 k-points) on 16 vCPUs (AMD EPYC), summing to 10 min.", "r²SCAN single point (8 atoms, 1,536 k-points): 13 s on 4 vCPUs (AMD EPYC).", "r²SCAN relaxation in a fixed cell, 4 runs (64 atoms, 3×3×3 k-mesh): from 47 s (4 steps) to 82 s (8 steps) on 16 vCPUs (AMD EPYC), summing to 3.9 min.", "Together these used 3.8 vCPU-hours.", "Its runs, timed or not, include those on the perfect crystal, but not any shared ones behind its elements' energies and its competing phases."]}}